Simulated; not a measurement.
{"film": "borophosphosilicate glass with three B and two P to 14 Si", "gas": "HF", "bond": "B–O", "reaction": "B–O + HF → B–F + H–O", "method": "Plane-wave PAW DFT in VASP 6.6.1, at Γ, in fixed periodic cells with one molecule and no spin. The learned potential PET-MAD, with D3(BJ), proposed paths from each bond's roomiest sides, chose the bonds that DFT repeats, and chose the optimiser's steps. r²SCAN+rVV10 converged every minimum and saddle on its own forces at 400 eV, and relaxed down both sides of each saddle. Vibrations, and the energies that an outcome or a doubt quotes, are also at those settings. The other energies are single points at those structures, at 600 eV and with harder PAW datasets for most non-metals, in r²SCAN+rVV10, r²SCAN, rev-vdW-DF2 and PBE0-D3(BJ), of which the last three may prefer other structures. The top and the products were also tried as a triplet and with opposed spins, in r²SCAN+rVV10.", "cells": "The film is modelled by 5 periodic cells, with no surface, which were chosen from 12 for a low energy and a wide gap. Each was built from chosen groups, with no dangling bond, by Wooten, Winer and Weaire's bond switching on our own rough springs, at a chosen 2.18 g/cm³, so its chemistry is assumed, and a deposited film has more defects. The learned potential PET-MAD-S 1.6 then relaxed each, with or without a brief anneal, and kept whichever of 40 or more local disturbances lowered it, and r²SCAN+rVV10 relaxed it to zero stress. This record uses 3 of them, with their atoms relaxed again in VASP.", "atoms_in_a_cell": {"Si": 28, "B": 6, "P": 4, "O": 75}, "check_against_measurements": "These reactions missed our check against the literature, which is thin, and covers only H₂O and H₂ at Si–O, Ge–O, Si–Si and Si–N. With zero-point energies, r²SCAN+rVV10's lowest energies of reaction were 0.5 to 1.6 eV under four measured enthalpies, in silica, a sodium silicate and amorphous silicon, with one sign right. That mean error of 1.1 eV, or 530% of their size, misses both our first mark of 35% and the looser 0.3 eV that replaced it. Looking afterwards, we found each measured value between our lowest and typical ones, so these quickly made cells' most strained bonds are probably weaker than those that such measurements see. Only two of three measured orders were right, as H₂ came out harder to free from silicon than from its nitride. Two barriers met their mark of 25% on average, which says little: H₂'s release from silicon was 36% too high, and SiO₂'s typical barrier for H₂O matched a value that a model only extrapolates from the growth of cracks.", "known_errors": "In 14 such reactions of small molecules, all four functionals put the top too low against CCSD(T), by 0.16 to 0.23 eV on average (12 to 18%). So their agreement doesn't bound the error, and a rate may be 10³ to 10⁴ times too high at 25 °C, though tunnelling would raise the true one. Their energies of reaction were 0.03 to 0.05 eV off (4 to 8%). At 26 bonds in films, none of them a sulphide or selenide, our second DFT code agreed in r²SCAN+rVV10 to about 0.01 eV (1 to 2%). So did a 2×2×2 mesh, but for In₂O₃ and silicon's Si–Si, where it was 0.05 to 0.08 eV higher (3 to 13%). The search can miss the molecule's lowest pose near a bond, which leaves a barrier too low. The rest is by the learned potential. In a cell twice as wide, tops moved by 0.05 eV on average (3%) and products by 0.08 eV (13%), mostly down. The choice of random bonds leaves a typical value unsure by about 0.2 eV (11% of a top, and 27% of an energy of reaction), and a lowest value depends on these cells' few most strained bonds. In eight cases of silicon's compounds with no metal, a search with twice the effort moved no lowest or median top or energy of reaction by over 0.07 eV (7% of their mean size).", "definitions": "The molecule H–Y splits across one of the film's bonds M–X, to give M–Y and X–H. Here M is B, X is O, and Y is the molecule's F. Energies over the free gas include the strain of making room in a cell of fixed volume, which a surface would spare, and which can outweigh the bonds' own energies in a dense film or for a large molecule. The molecule reacts alone, inside the film. A second molecule, a surface, a charge or a radical can lower the barrier greatly. Other reactions, as where H goes to an atom that isn't bonded to M, weren't searched, and may be easier or end lower. These products too may lie lower once they have moved further apart. The top is the path's highest saddle, and the barrier counts from the lowest minimum found before it, which is usually the intact molecule near the bond or bound to M. Its way through the film to that minimum isn't included, and may be the slower step. The potential also proposed other forms of the molecule and of the products near the path's two ends, and the ways between those and the path weren't followed. The energy of reaction is that of the products' lowest form found. Where the film relaxed lower once the gas was taken away, energies count from that. Rates are for one bond, by harmonic transition-state theory, with no tunnelling or back reaction. Only the molecule, M, X and X's own H vibrate, none more softly than 60 cm⁻¹. A prefactor goes with the barrier as given, and so holds the zero-point term. The rate at 1 bar is the rate once there times the chance that a molecule is there, in equilibrium with an ideal gas, and free energies have each gas at 1 bar. The film needn't last at these temperatures.", "search": "The cells have 54 such bonds. The potential searched 24 at random, and 24 more whose tops or products were their cell's lowest in a quicker look at the rest. At the random ones it found a saddle at 23 and the molecule splitting at another bond first at 1. Those counts aren't DFT's.", "summary_eV": {"the lowest top over the free gas": {"r²SCAN+rVV10": 0.51, "r²SCAN": 0.66, "rev-vdW-DF2": 0.6, "PBE0-D3(BJ)": 0.67, "note": "Of the 7 bonds studied, the molecule splits at another bond first at 1. M and X stay bonded."}, "the barrier at the bond with the lowest top": {"r²SCAN+rVV10": 1.01, "r²SCAN": 1.0, "rev-vdW-DF2": 0.95, "PBE0-D3(BJ)": 1.0, "note": "Of the 7 bonds studied, the molecule splits at another bond first at 1. M and X stay bonded."}, "the lowest energy of reaction": {"r²SCAN+rVV10": -1.16, "r²SCAN": -1.0, "rev-vdW-DF2": -1.05, "PBE0-D3(BJ)": -1.04, "note": "M and X stay bonded."}, "a typical top over the free gas": {"r²SCAN+rVV10": 0.8, "r²SCAN": 0.95, "rev-vdW-DF2": 0.84, "PBE0-D3(BJ)": 0.96, "note": "It's over 3 bonds. M and X stay bonded at 2 of them."}, "a typical barrier": {"r²SCAN+rVV10": 1.34, "r²SCAN": 1.36, "rev-vdW-DF2": 1.29, "PBE0-D3(BJ)": 1.4, "note": "It's over 3 bonds. M and X stay bonded at 2 of them."}, "a typical energy of reaction": {"r²SCAN+rVV10": -0.36, "r²SCAN": -0.21, "rev-vdW-DF2": -0.24, "PBE0-D3(BJ)": -0.21, "note": "It's over 3 bonds. M and X stay bonded at 2 of them."}}, "methods_agree_on": {"the sign of the lowest energy of reaction": true, "the sign of a typical energy of reaction": true, "the order of the bonds' tops": true, "the order of their energies of reaction": true}, "bonds": [{"cell": 1, "atoms_M_and_X": [29, 99], "chosen_for": "being typical", "outcome": "The path has 2 saddles. The barrier counts from another minimum of the molecule's, which lies 0.09 eV under the path's start.", "over_the_free_gas_and_the_bare_film_eV": {"before the top": {"r²SCAN+rVV10": -0.46, "r²SCAN": -0.33, "rev-vdW-DF2": -0.4, "PBE0-D3(BJ)": -0.36}, "top": {"r²SCAN+rVV10": 0.74, "r²SCAN": 0.89, "rev-vdW-DF2": 0.79, "PBE0-D3(BJ)": 0.91}, "products": {"r²SCAN+rVV10": -0.42, "r²SCAN": -0.27, "rev-vdW-DF2": -0.32, "PBE0-D3(BJ)": -0.25}}, "barrier_eV": {"r²SCAN+rVV10": 1.2, "r²SCAN": 1.22, "rev-vdW-DF2": 1.19, "PBE0-D3(BJ)": 1.27}, "r²SCAN+rVV10": {"zero-point_energies_to_add_eV": {"before the top": 0.07, "top": -0.02, "products": 0.09}, "top's_imaginary_wavenumber_with_the_rest_of_the_film_held_per_cm": 869, "each_step's_start,_saddle_and_end_over_the_path's_start,_at_the_search's_settings,_eV": [[0.0, 1.05, 0.19], [0.19, 0.2, 0.04]], "bare_film": {"M's_neighbours_Å": "O 1.35, O 1.36, O 1.38", "X's_neighbours_Å": "B 1.35, Si 1.62", "angles_at_X_from_M_degrees": [142], "distances_Å": {"M–X": 1.35}, "Bader_charges": {"M": 2.43, "X": -1.62}, "gap_at_Γ_eV": {"r²SCAN+rVV10": 5.78, "PBE0-D3(BJ)": 7.81}}, "before the top": {"distances_Å": {"M–X": 1.36, "M–Y": 4.22, "Y–H": 0.95, "X–H": 2.78}, "Bader_charges": {"M": 2.43, "X": -1.62, "Y": -0.78, "H": 0.75}, "Y's_neighbours_Å": "H 0.95", "gap_at_Γ_eV": {"r²SCAN+rVV10": 5.75, "PBE0-D3(BJ)": 7.79}}, "top": {"distances_Å": {"M–X": 1.51, "M–Y": 1.69, "Y–H": 1.14, "X–H": 1.25}, "Bader_charges": {"M": 2.45, "X": -1.56, "Y": -0.78, "H": 0.69}, "gap_at_Γ_eV": {"r²SCAN+rVV10": 5.73, "PBE0-D3(BJ)": 7.76}}, "products": {"distances_Å": {"M–X": 2.31, "M–Y": 1.34, "Y–H": 3.33, "X–H": 0.97}, "Bader_charges": {"M": 2.45, "X": -1.45, "Y": -0.85, "H": 0.66}, "Y's_neighbours_Å": "B 1.34", "gap_at_Γ_eV": {"r²SCAN+rVV10": 5.68, "PBE0-D3(BJ)": 7.72}}, "atoms_about_M_at_the_top_Å": "B(M) 0.00 0.00 0.00; O 1.30 -0.12 -0.42; O -0.31 0.88 1.03; O(X) -0.87 -1.23 -0.01; F(Y) -0.98 0.48 -1.29; H(H) -1.36 -0.53 -0.91; P -1.44 1.83 1.55; Si 2.78 0.07 0.24; Si -0.99 -2.87 -0.09; O -2.78 1.36 0.84; O 0.71 1.60 -2.94; O 0.38 -3.54 -0.58; O -2.09 -3.00 -1.30; O -1.43 -3.44 1.33; O -1.26 3.20 -2.24; O -2.21 0.29 -3.76", "rates": {"25 °C": {"log10_prefactor_per_s": 13.3, "log10_rate_once_there_per_s": -7.1, "log10_rate_at_1_bar_per_s": -7.2, "its_range_over_the_methods": [-9.5, -7.2], "free_energy_of_reaction_eV": 0.07}, "400 °C": {"log10_prefactor_per_s": 12.4, "log10_rate_once_there_per_s": 3.4, "log10_rate_at_1_bar_per_s": 0.0, "its_range_over_the_methods": [-1.3, 0.0], "free_energy_of_reaction_eV": 0.61}, "900 °C": {"log10_prefactor_per_s": 12.1, "log10_rate_once_there_per_s": 6.9, "log10_rate_at_1_bar_per_s": 2.4, "its_range_over_the_methods": [1.6, 2.4], "free_energy_of_reaction_eV": 1.29}}}}, {"cell": 1, "atoms_M_and_X": [32, 79], "chosen_for": "a low top", "outcome": "The path has one saddle. M and X stay bonded in the products.", "over_the_free_gas_and_the_bare_film_eV": {"before the top": {"r²SCAN+rVV10": -0.5, "r²SCAN": -0.34, "rev-vdW-DF2": -0.35, "PBE0-D3(BJ)": -0.34}, "top": {"r²SCAN+rVV10": 0.51, "r²SCAN": 0.66, "rev-vdW-DF2": 0.6, "PBE0-D3(BJ)": 0.67}, "products": {"r²SCAN+rVV10": -0.33, "r²SCAN": -0.18, "rev-vdW-DF2": -0.19, "PBE0-D3(BJ)": -0.21}}, "barrier_eV": {"r²SCAN+rVV10": 1.01, "r²SCAN": 1.0, "rev-vdW-DF2": 0.95, "PBE0-D3(BJ)": 1.0}, "r²SCAN+rVV10": {"zero-point_energies_to_add_eV": {"before the top": 0.08, "top": -0.02, "products": 0.09}, "top's_imaginary_wavenumber_with_the_rest_of_the_film_held_per_cm": 939, "bare_film": {"M's_neighbours_Å": "O 1.36, O 1.36, O 1.36", "X's_neighbours_Å": "B 1.36, Si 1.62", "angles_at_X_from_M_degrees": [139], "distances_Å": {"M–X": 1.36}, "Bader_charges": {"M": 2.43, "X": -1.63}, "gap_at_Γ_eV": {"r²SCAN+rVV10": 5.78, "PBE0-D3(BJ)": 7.81}}, "before the top": {"distances_Å": {"M–X": 1.37, "M–Y": 2.41, "Y–H": 0.96, "X–H": 3.14}, "Bader_charges": {"M": 2.44, "X": -1.63, "Y": -0.81, "H": 0.76}, "Y's_neighbours_Å": "H 0.96", "gap_at_Γ_eV": {"r²SCAN+rVV10": 5.77, "PBE0-D3(BJ)": 7.8}}, "top": {"distances_Å": {"M–X": 1.51, "M–Y": 1.72, "Y–H": 1.2, "X–H": 1.19}, "Bader_charges": {"M": 2.44, "X": -1.57, "Y": -0.78, "H": 0.69}, "gap_at_Γ_eV": {"r²SCAN+rVV10": 5.79, "PBE0-D3(BJ)": 7.82}}, "products": {"distances_Å": {"M–X": 1.73, "M–Y": 1.4, "Y–H": 2.23, "X–H": 0.97}, "Bader_charges": {"M": 2.46, "X": -1.47, "Y": -0.87, "H": 0.67}, "Y's_neighbours_Å": "B 1.40", "gap_at_Γ_eV": {"r²SCAN+rVV10": 5.71, "PBE0-D3(BJ)": 7.74}}, "atoms_about_M_at_the_top_Å": "B(M) 0.00 0.00 0.00; O 0.09 1.17 -0.70; O -0.10 0.00 1.36; O(X) -0.78 -1.07 -0.73; F(Y) 1.34 -0.98 -0.45; H(H) 0.33 -1.43 -0.92; Si 0.35 -1.17 2.38; Si 0.86 2.57 -0.55; Si -2.28 -1.20 -1.40; O -3.15 0.09 -1.05; O 1.93 -1.34 2.43; B -0.19 -3.58 0.97; O -2.09 -1.20 -2.98; O -2.91 -2.59 -0.87; O 2.75 -1.47 -2.89; O 1.77 -3.65 -1.88", "rates": {"25 °C": {"log10_prefactor_per_s": 13.9, "log10_rate_once_there_per_s": -3.2, "log10_rate_at_1_bar_per_s": -3.3, "its_range_over_the_methods": [-5.3, -3.3], "free_energy_of_reaction_eV": 0.18}, "400 °C": {"log10_prefactor_per_s": 13.0, "log10_rate_once_there_per_s": 5.5, "log10_rate_at_1_bar_per_s": 1.8, "its_range_over_the_methods": [0.6, 1.8], "free_energy_of_reaction_eV": 0.75}, "900 °C": {"log10_prefactor_per_s": 12.8, "log10_rate_once_there_per_s": 8.4, "log10_rate_at_1_bar_per_s": 3.4, "its_range_over_the_methods": [2.8, 3.4], "free_energy_of_reaction_eV": 1.47}}}}, {"cell": 1, "atoms_M_and_X": [33, 72], "chosen_for": "a low top", "outcome": "By DFT, the molecule splits at another bond first, so only these products are given, as DFT relaxed them from the potential's.", "over_the_free_gas_and_the_bare_film_eV": {"products": {"r²SCAN+rVV10": -0.87, "r²SCAN": -0.71, "rev-vdW-DF2": -0.65, "PBE0-D3(BJ)": -0.75}}, "r²SCAN+rVV10": {"zero-point_energies_to_add_eV": {"products": 0.1}, "bare_film": {"M's_neighbours_Å": "O 1.35, O 1.37, O 1.37", "X's_neighbours_Å": "B 1.35, Si 1.61", "angles_at_X_from_M_degrees": [155], "distances_Å": {"M–X": 1.35}, "Bader_charges": {"M": 2.43, "X": -1.63}, "gap_at_Γ_eV": {"r²SCAN+rVV10": 5.78, "PBE0-D3(BJ)": 7.81}}, "products": {"distances_Å": {"M–X": 3.37, "M–Y": 1.33, "Y–H": 3.3, "X–H": 1.0}, "Bader_charges": {"M": 2.44, "X": -1.52, "Y": -0.84, "H": 0.7}, "Y's_neighbours_Å": "B 1.33", "other_bonds_changed": {"made": {"B–O": 1}}, "gap_at_Γ_eV": {"r²SCAN+rVV10": 5.82, "PBE0-D3(BJ)": 7.84}}, "atoms_about_M_in_the_products_Å": "B(M) 0.00 0.00 0.00; F(Y) -1.19 0.59 0.09; O 0.71 -0.05 -1.14; O 0.45 -0.64 1.12; Si 1.22 -2.02 1.35; Si 0.64 0.45 -2.68; H(H) 0.98 2.91 -0.80; O -0.37 3.33 0.08; O(X) 1.85 2.57 -1.16; O -0.15 1.83 -2.87; O -2.64 1.30 -2.12; P -0.02 3.78 1.42; O 1.46 4.34 1.47; Si 2.93 3.47 -1.92; O 0.11 4.99 -2.26; O 3.25 2.84 -3.39; O 4.30 3.53 -1.07; O 2.49 5.01 -2.17", "rates": {"25 °C": {"free_energy_of_reaction_eV": -0.37}, "400 °C": {"free_energy_of_reaction_eV": 0.2}, "900 °C": {"free_energy_of_reaction_eV": 0.93}}}}, {"cell": 1, "atoms_M_and_X": [34, 67], "chosen_for": "a low top", "outcome": "The path has one saddle. The barrier counts from another minimum of the molecule's, which lies 0.04 eV under the path's start.", "over_the_free_gas_and_the_bare_film_eV": {"before the top": {"r²SCAN+rVV10": -0.47, "r²SCAN": -0.33, "rev-vdW-DF2": -0.39, "PBE0-D3(BJ)": -0.37}, "top": {"r²SCAN+rVV10": 0.52, "r²SCAN": 0.66, "rev-vdW-DF2": 0.58, "PBE0-D3(BJ)": 0.65}, "products": {"r²SCAN+rVV10": -0.61, "r²SCAN": -0.47, "rev-vdW-DF2": -0.44, "PBE0-D3(BJ)": -0.48}}, "barrier_eV": {"r²SCAN+rVV10": 0.99, "r²SCAN": 0.99, "rev-vdW-DF2": 0.97, "PBE0-D3(BJ)": 1.02}, "r²SCAN+rVV10": {"zero-point_energies_to_add_eV": {"before the top": 0.07, "top": -0.02, "products": 0.1}, "top's_imaginary_wavenumber_with_the_rest_of_the_film_held_per_cm": 899, "bare_film": {"M's_neighbours_Å": "O 1.36, O 1.36, O 1.37", "X's_neighbours_Å": "B 1.37, Si 1.63", "angles_at_X_from_M_degrees": [127], "distances_Å": {"M–X": 1.37}, "Bader_charges": {"M": 2.43, "X": -1.62}, "gap_at_Γ_eV": {"r²SCAN+rVV10": 5.78, "PBE0-D3(BJ)": 7.81}}, "before the top": {"distances_Å": {"M–X": 1.37, "M–Y": 2.83, "Y–H": 0.95, "X–H": 3.26}, "Bader_charges": {"M": 2.43, "X": -1.62, "Y": -0.78, "H": 0.75}, "Y's_neighbours_Å": "H 0.95", "gap_at_Γ_eV": {"r²SCAN+rVV10": 5.74, "PBE0-D3(BJ)": 7.78}}, "top": {"distances_Å": {"M–X": 1.53, "M–Y": 1.7, "Y–H": 1.16, "X–H": 1.23}, "Bader_charges": {"M": 2.44, "X": -1.55, "Y": -0.77, "H": 0.68}, "gap_at_Γ_eV": {"r²SCAN+rVV10": 5.76, "PBE0-D3(BJ)": 7.79}}, "products": {"distances_Å": {"M–X": 2.23, "M–Y": 1.34, "Y–H": 3.05, "X–H": 0.98}, "Bader_charges": {"M": 2.45, "X": -1.47, "Y": -0.85, "H": 0.67}, "Y's_neighbours_Å": "B 1.34", "gap_at_Γ_eV": {"r²SCAN+rVV10": 5.76, "PBE0-D3(BJ)": 7.8}}, "atoms_about_M_at_the_top_Å": "B(M) 0.00 0.00 0.00; O -0.25 1.05 0.84; O 1.14 0.03 -0.77; O(X) -1.26 -0.61 -0.61; F(Y) 0.03 -1.44 0.90; H(H) -0.89 -1.46 0.20; Si 0.44 2.42 1.34; Si 2.12 -0.86 -1.67; Si -2.78 0.05 -0.68; O -3.03 0.83 0.69; O -2.85 1.01 -1.98; O -3.78 -1.21 -0.80", "rates": {"25 °C": {"log10_prefactor_per_s": 13.3, "log10_rate_once_there_per_s": -3.3, "log10_rate_at_1_bar_per_s": -3.4, "its_range_over_the_methods": [-5.2, -3.4], "free_energy_of_reaction_eV": -0.11}, "400 °C": {"log10_prefactor_per_s": 12.4, "log10_rate_once_there_per_s": 5.1, "log10_rate_at_1_bar_per_s": 1.8, "its_range_over_the_methods": [0.7, 1.8], "free_energy_of_reaction_eV": 0.44}, "900 °C": {"log10_prefactor_per_s": 12.1, "log10_rate_once_there_per_s": 7.9, "log10_rate_at_1_bar_per_s": 3.5, "its_range_over_the_methods": [2.8, 3.5], "free_energy_of_reaction_eV": 1.14}}}}, {"cell": 2, "atoms_M_and_X": [29, 103], "chosen_for": "being typical", "outcome": "The path has one saddle. M and X stay bonded in the products.", "over_the_free_gas_and_the_bare_film_eV": {"before the top": {"r²SCAN+rVV10": -0.46, "r²SCAN": -0.32, "rev-vdW-DF2": -0.35, "PBE0-D3(BJ)": -0.34}, "top": {"r²SCAN+rVV10": 0.79, "r²SCAN": 0.95, "rev-vdW-DF2": 0.82, "PBE0-D3(BJ)": 0.99}, "products": {"r²SCAN+rVV10": -0.31, "r²SCAN": -0.15, "rev-vdW-DF2": -0.14, "PBE0-D3(BJ)": -0.15}}, "barrier_eV": {"r²SCAN+rVV10": 1.25, "r²SCAN": 1.27, "rev-vdW-DF2": 1.18, "PBE0-D3(BJ)": 1.33}, "r²SCAN+rVV10": {"zero-point_energies_to_add_eV": {"before the top": 0.07, "top": -0.01, "products": 0.09}, "top's_imaginary_wavenumber_with_the_rest_of_the_film_held_per_cm": 854, "bare_film": {"M's_neighbours_Å": "O 1.36, O 1.36, O 1.38", "X's_neighbours_Å": "B 1.36, Si 1.64", "angles_at_X_from_M_degrees": [124], "distances_Å": {"M–X": 1.36}, "Bader_charges": {"M": 2.43, "X": -1.62}, "gap_at_Γ_eV": {"r²SCAN+rVV10": 5.71, "PBE0-D3(BJ)": 7.73}}, "before the top": {"distances_Å": {"M–X": 1.38, "M–Y": 3.08, "Y–H": 0.95, "X–H": 1.81}, "Bader_charges": {"M": 2.43, "X": -1.62, "Y": -0.79, "H": 0.76}, "Y's_neighbours_Å": "H 0.95", "gap_at_Γ_eV": {"r²SCAN+rVV10": 5.69, "PBE0-D3(BJ)": 7.72}}, "top": {"distances_Å": {"M–X": 1.53, "M–Y": 1.74, "Y–H": 1.18, "X–H": 1.2}, "Bader_charges": {"M": 2.43, "X": -1.54, "Y": -0.77, "H": 0.68}, "gap_at_Γ_eV": {"r²SCAN+rVV10": 5.66, "PBE0-D3(BJ)": 7.68}}, "products": {"distances_Å": {"M–X": 1.69, "M–Y": 1.38, "Y–H": 3.0, "X–H": 0.97}, "Bader_charges": {"M": 2.46, "X": -1.48, "Y": -0.86, "H": 0.68}, "Y's_neighbours_Å": "B 1.38", "gap_at_Γ_eV": {"r²SCAN+rVV10": 5.68, "PBE0-D3(BJ)": 7.71}}, "atoms_about_M_at_the_top_Å": "B(M) 0.00 0.00 0.00; O 0.78 0.04 -1.14; O -0.74 1.10 0.41; O(X) 0.50 -0.78 1.22; H(H) -0.19 -1.59 0.64; F(Y) -0.92 -1.45 -0.27; Si -0.47 2.65 0.04; Si 0.77 -0.78 -2.53; Si -0.10 -0.47 2.75; O -1.71 -0.64 2.74; O -0.75 -1.19 -2.98; O 0.26 1.01 3.20; O -3.35 -1.36 0.77; O 0.66 -1.52 3.70", "rates": {"25 °C": {"log10_prefactor_per_s": 13.2, "log10_rate_once_there_per_s": -8.0, "log10_rate_at_1_bar_per_s": -8.1, "its_range_over_the_methods": [-10.9, -8.0], "free_energy_of_reaction_eV": 0.18}, "400 °C": {"log10_prefactor_per_s": 12.4, "log10_rate_once_there_per_s": 3.0, "log10_rate_at_1_bar_per_s": -0.4, "its_range_over_the_methods": [-1.9, -0.4], "free_energy_of_reaction_eV": 0.73}, "900 °C": {"log10_prefactor_per_s": 12.1, "log10_rate_once_there_per_s": 6.7, "log10_rate_at_1_bar_per_s": 2.2, "its_range_over_the_methods": [1.3, 2.2], "free_energy_of_reaction_eV": 1.43}}}}, {"cell": 2, "atoms_M_and_X": [30, 57], "chosen_for": "low products", "outcome": "The path has one saddle. The barrier counts from another minimum of the molecule's, which lies 0.09 eV under the path's start. M and X stay bonded in the products.", "over_the_free_gas_and_the_bare_film_eV": {"before the top": {"r²SCAN+rVV10": -0.5, "r²SCAN": -0.34, "rev-vdW-DF2": -0.37, "PBE0-D3(BJ)": -0.35}, "top": {"r²SCAN+rVV10": 0.65, "r²SCAN": 0.81, "rev-vdW-DF2": 0.71, "PBE0-D3(BJ)": 0.84}, "products": {"r²SCAN+rVV10": -1.16, "r²SCAN": -1.0, "rev-vdW-DF2": -1.05, "PBE0-D3(BJ)": -1.04}}, "barrier_eV": {"r²SCAN+rVV10": 1.14, "r²SCAN": 1.15, "rev-vdW-DF2": 1.08, "PBE0-D3(BJ)": 1.19}, "r²SCAN+rVV10": {"zero-point_energies_to_add_eV": {"before the top": 0.07, "top": -0.01, "products": 0.07}, "top's_imaginary_wavenumber_with_the_rest_of_the_film_held_per_cm": 885, "bare_film": {"M's_neighbours_Å": "O 1.35, O 1.35, O 1.37", "X's_neighbours_Å": "B 1.35, Si 1.61", "angles_at_X_from_M_degrees": [134], "distances_Å": {"M–X": 1.35}, "Bader_charges": {"M": 2.44, "X": -1.61}, "gap_at_Γ_eV": {"r²SCAN+rVV10": 5.71, "PBE0-D3(BJ)": 7.73}}, "before the top": {"distances_Å": {"M–X": 1.35, "M–Y": 2.96, "Y–H": 0.95, "X–H": 3.42}, "Bader_charges": {"M": 2.44, "X": -1.61, "Y": -0.79, "H": 0.75}, "Y's_neighbours_Å": "H 0.95", "gap_at_Γ_eV": {"r²SCAN+rVV10": 5.71, "PBE0-D3(BJ)": 7.73}}, "top": {"distances_Å": {"M–X": 1.5, "M–Y": 1.75, "Y–H": 1.21, "X–H": 1.18}, "Bader_charges": {"M": 2.44, "X": -1.54, "Y": -0.78, "H": 0.68}, "gap_at_Γ_eV": {"r²SCAN+rVV10": 5.8, "PBE0-D3(BJ)": 7.82}}, "products": {"distances_Å": {"M–X": 1.6, "M–Y": 1.39, "Y–H": 3.21, "X–H": 1.05}, "Bader_charges": {"M": 2.47, "X": -1.53, "Y": -0.86, "H": 0.7}, "Y's_neighbours_Å": "B 1.39", "gap_at_Γ_eV": {"r²SCAN+rVV10": 5.8, "PBE0-D3(BJ)": 7.82}}, "atoms_about_M_at_the_top_Å": "B(M) 0.00 0.00 0.00; O 0.26 1.33 -0.06; O -1.04 -0.57 -0.69; O(X) 0.30 -0.62 1.33; H(H) 1.27 -0.87 0.71; F(Y) 1.51 -0.76 -0.47; Si -2.45 0.12 -1.09; Si 0.83 2.44 -1.07; Si -0.30 -1.96 2.07; O -1.79 -2.25 1.49; O 0.73 -3.16 1.66; O 1.23 -1.50 -3.36; O 2.44 -1.88 2.60; O -0.30 -1.76 3.65; B 2.07 -3.04 1.95; O 4.21 0.52 -0.55", "rates": {"25 °C": {"log10_prefactor_per_s": 13.6, "log10_rate_once_there_per_s": -5.7, "log10_rate_at_1_bar_per_s": -5.8, "its_range_over_the_methods": [-8.2, -5.8], "free_energy_of_reaction_eV": -0.67}, "400 °C": {"log10_prefactor_per_s": 12.7, "log10_rate_once_there_per_s": 4.2, "log10_rate_at_1_bar_per_s": 0.8, "its_range_over_the_methods": [-0.7, 0.8], "free_energy_of_reaction_eV": -0.06}, "900 °C": {"log10_prefactor_per_s": 12.5, "log10_rate_once_there_per_s": 7.5, "log10_rate_at_1_bar_per_s": 2.9, "its_range_over_the_methods": [2.0, 2.9], "free_energy_of_reaction_eV": 0.72}}}}, {"cell": 2, "atoms_M_and_X": [31, 81], "chosen_for": "being typical", "outcome": "The path has one saddle. The barrier counts from another minimum of the molecule's, which lies 0.08 eV under the path's start. The products' lowest form is 0.24 eV under the path's own end. M and X stay bonded in the products.", "over_the_free_gas_and_the_bare_film_eV": {"before the top": {"r²SCAN+rVV10": -0.71, "r²SCAN": -0.58, "rev-vdW-DF2": -0.6, "PBE0-D3(BJ)": -0.62}, "top": {"r²SCAN+rVV10": 0.87, "r²SCAN": 1.01, "rev-vdW-DF2": 0.89, "PBE0-D3(BJ)": 0.97}, "products": {"r²SCAN+rVV10": -0.34, "r²SCAN": -0.21, "rev-vdW-DF2": -0.27, "PBE0-D3(BJ)": -0.23}}, "barrier_eV": {"r²SCAN+rVV10": 1.57, "r²SCAN": 1.58, "rev-vdW-DF2": 1.5, "PBE0-D3(BJ)": 1.59}, "r²SCAN+rVV10": {"zero-point_energies_to_add_eV": {"before the top": 0.07, "top": -0.02, "products": 0.1}, "top's_imaginary_wavenumber_with_the_rest_of_the_film_held_per_cm": 980, "bare_film": {"M's_neighbours_Å": "O 1.35, O 1.36, O 1.36", "X's_neighbours_Å": "B 1.36, Si 1.62", "angles_at_X_from_M_degrees": [127], "distances_Å": {"M–X": 1.36}, "Bader_charges": {"M": 2.42, "X": -1.62}, "gap_at_Γ_eV": {"r²SCAN+rVV10": 5.71, "PBE0-D3(BJ)": 7.73}}, "before the top": {"distances_Å": {"M–X": 1.36, "M–Y": 4.42, "Y–H": 0.96, "X–H": 5.54}, "Bader_charges": {"M": 2.42, "X": -1.62, "Y": -0.81, "H": 0.76}, "Y's_neighbours_Å": "H 0.96", "gap_at_Γ_eV": {"r²SCAN+rVV10": 5.85, "PBE0-D3(BJ)": 7.88}}, "top": {"distances_Å": {"M–X": 1.5, "M–Y": 1.68, "Y–H": 1.18, "X–H": 1.22}, "Bader_charges": {"M": 2.45, "X": -1.55, "Y": -0.77, "H": 0.69}, "gap_at_Γ_eV": {"r²SCAN+rVV10": 5.74, "PBE0-D3(BJ)": 7.77}}, "products": {"distances_Å": {"M–X": 1.7, "M–Y": 1.38, "Y–H": 2.97, "X–H": 0.99}, "Bader_charges": {"M": 2.46, "X": -1.49, "Y": -0.86, "H": 0.69}, "Y's_neighbours_Å": "B 1.38", "gap_at_Γ_eV": {"r²SCAN+rVV10": 5.73, "PBE0-D3(BJ)": 7.76}}, "atoms_about_M_at_the_top_Å": "B(M) 0.00 0.00 0.00; O -0.51 -1.24 -0.22; O 1.36 0.14 -0.06; O(X) -0.69 0.75 1.10; F(Y) -0.78 1.08 -1.02; H(H) -1.11 1.30 0.09; Si 2.49 -0.91 -0.53; Si -1.63 -2.18 -0.78; Si -0.12 1.67 2.32; O 1.39 1.31 2.69; O -0.15 3.17 1.75; O -1.12 1.43 3.57; O -2.88 3.17 1.07", "rates": {"25 °C": {"log10_prefactor_per_s": 13.6, "log10_rate_once_there_per_s": -13.0, "log10_rate_at_1_bar_per_s": -13.0, "its_range_over_the_methods": [-13.4, -11.8], "free_energy_of_reaction_eV": 0.17}, "400 °C": {"log10_prefactor_per_s": 12.7, "log10_rate_once_there_per_s": 0.9, "log10_rate_at_1_bar_per_s": -0.9, "its_range_over_the_methods": [-1.9, -0.9], "free_energy_of_reaction_eV": 0.75}, "900 °C": {"log10_prefactor_per_s": 12.5, "log10_rate_once_there_per_s": 5.7, "log10_rate_at_1_bar_per_s": 2.0, "its_range_over_the_methods": [1.4, 2.0], "free_energy_of_reaction_eV": 1.49}}}}], "run_times": ["r²SCAN+rVV10 relaxation of the film alone, in VASP, 3 runs (113 atoms): 338 to 734 s each on 16 vCPUs (AMD EPYC, Intel Xeon).", "a search for the reaction's paths with the learned potential PET-MAD and D3(BJ), 3 runs (115 atoms): 1,999 to 3,531 s each on 8 vCPUs (AMD EPYC, Intel Xeon).", "r²SCAN+rVV10 search for the saddle and its two sides, in VASP, with the learned potential PET-MAD choosing the steps, 7 runs (115 atoms): 1,806 to 3,890 s each on 16 vCPUs (AMD EPYC, Intel Xeon).", "r²SCAN+rVV10 relaxation of the products, in VASP, with the learned potential PET-MAD choosing the steps, 7 runs (115 atoms): 168 to 579 s each on 16 vCPUs (AMD EPYC, Intel Xeon).", "single points in r²SCAN+rVV10, then rev-vdW-DF2, then r²SCAN, then PBE0-D3(BJ), in VASP, 22 runs (2 to 115 atoms): 238 to 2,299 s each on 16 vCPUs (AMD EPYC, Intel Xeon).", "r²SCAN+rVV10 vibrations of the reacting atoms, by finite differences, in VASP, 26 runs (113 to 115 atoms): 669 to 2,679 s each on 16 vCPUs (AMD EPYC, Intel Xeon).", "r²SCAN+rVV10 single points with no spin, opposed spins and as a triplet, in VASP, 13 runs (115 atoms): 719 to 4,833 s each on 16 vCPUs (AMD EPYC, Intel Xeon).", "r²SCAN+rVV10 relaxation of the film once the gas is taken out, in VASP, with the learned potential PET-MAD choosing the steps, 7 runs (113 atoms): 223 to 558 s each on 16 vCPUs (AMD EPYC, Intel Xeon).", "r²SCAN+rVV10 relaxation and vibrations of the free gas, in VASP (2 atoms): 341 s on 16 vCPUs (Intel Xeon)."]}